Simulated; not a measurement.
{"formula": "Cs2AuPS4", "space_group": "Pbcm", "property": "electric field gradients and quadrupole couplings", "method": {"name": "r²SCAN+rVV10", "program": "dft", "known_error": "These runs use's own PAW data, which differ from the ground state's."}, "notes": ["The gradients are for atoms at rest. Vzz is the tensor's principal value of largest size. A coupling is the size of eQVzz/h, for the isotope's tabulated quadrupole moment Q (Stone, IAEA, INDC(NDS)-0833, 2021). A site's number counts its element's sites in the structure's order.", "Spin–orbit coupling is left out, which can move the gradients at and beside Au. In our tests it moved some heavy elements' by next to nothing, and Bi's in Bi₂Se₃ by over half.", "The remaining notes are on the crystal's structure and ground state.", "The gap in r²SCAN+rVV10 is typically 20 to 30% too narrow, by our tests."], "caution": "Some of these results are doubtful; see the notes after them.", "structure": {"cell": {"a": 6.851, "b": 20.105, "c": 7.018}, "sites": [["Cs", "4d", 0.1031, 0.1642, 0.25], ["Cs", "4d", 0.293, 0.4854, 0.25], ["Au", "4c", 0.6092, 0.25, 0], ["P", "4d", 0.2244, 0.8868, 0.25], ["S", "4d", 0.0319, 0.3382, 0.25], ["S", "4d", 0.2041, 0.9871, 0.25], ["S", "8e", 0.3873, 0.6359, 0.5056]], "relaxed_in": "r²SCAN+rVV10", "starting_structure": "a calculated one from the Materials Project"}, "values": {"sites": {"Cs1": {"Vzz_1e21_V_per_m2": -6.42, "asymmetry": 0.6, "isotope": "133Cs", "quadrupole_coupling_size_MHz": 0.532, "highest_NQR_line_MHz": 0.11}, "Cs2": {"Vzz_1e21_V_per_m2": -5.13, "asymmetry": 0.02, "isotope": "133Cs", "quadrupole_coupling_size_MHz": 0.425, "highest_NQR_line_MHz": 0.091}, "Au": {"Vzz_1e21_V_per_m2": -55.2, "asymmetry": 0.01, "Vzz_axis": "along b (towards a neighbouring S)", "isotope": "197Au", "quadrupole_coupling_size_MHz": 730, "highest_NQR_line_MHz": 365}, "P": {"Vzz_1e21_V_per_m2": -2.17, "asymmetry": 0.66}, "S1": {"Vzz_1e21_V_per_m2": 19.7, "asymmetry": 0.01, "isotope": "33S", "quadrupole_coupling_size_MHz": 33.1, "highest_NQR_line_MHz": 16.6}, "S2": {"Vzz_1e21_V_per_m2": 19.6, "asymmetry": 0.07, "isotope": "33S", "quadrupole_coupling_size_MHz": 32.9, "highest_NQR_line_MHz": 16.5}, "S3": {"Vzz_1e21_V_per_m2": 16.6, "asymmetry": 0.85, "isotope": "33S", "quadrupole_coupling_size_MHz": 27.9, "highest_NQR_line_MHz": 15.5}}}, "ground_state": {"method": "r²SCAN+rVV10", "program": "dft", "energy_above_hull_meV_per_atom": 0, "magnetic_order": "none"}, "notes_on_the_results": {"notes": ["Among the atoms of Au, Vzz lies along 2 different directions.", "By Löwdin's projections in the DFT code, Au's d orbitals hold 9.66 electrons, and dxy + dx²−y² − (dxz + dyz)/2 − dz² is +0.26, with z along the axis of Vzz. These counts move charge from anions to cations, so they compare only between sites with like neighbours, and to about 0.03 electron. A positive imbalance makes Vzz more positive, but uneven p orbitals, which aren't counted, often outweigh it.", "The gradient at Au is less sure than the known error says. Those of linear gold(I) were 11 to 38% too small, and those of square-planar gold(III) up to 1.9 mm/s off, most of all where the measured one is near zero.", "Where the asymmetry is near 1, Vzz's sign and axis say little."]}, "run_times": {"this_property": ["r²SCAN+rVV10 single point with electric field gradients (32 atoms, 50 k-points): 1.7 min on 4 vCPUs (Intel Xeon).", "r²SCAN+rVV10 single point (32 atoms, 50 k-points): 41 s on 16 vCPUs (AMD EPYC).", "Together these used 18 vCPU-minutes."]}}